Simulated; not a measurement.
{"formula": "LiTlPaS3", "space_group": "Cmcm", "property": "band gap", "method": {"name": "HSE06, without phonons or spin–orbit coupling", "program": "dft", "known_error": "We have no test on such magnets, and in our tests on four magnetic dioxides of actinides HSE06 missed the measured gap by 0.3 eV on average."}, "notes": ["Whether the gap is direct is judged in the zone of the magnetic cell, which is twice as large as the crystal's primitive cell and folds its bands.", "Spin–orbit coupling, which is left out, may narrow this gap.", "In our tests on 202 insulators with thallium, it took 0.15 eV off the gap in the median, and up to 1.0.", "HSE06 with spin–orbit coupling isn't set up here for magnets.", "The remaining notes are on the crystal's structure and ground state.", "Few compounds of Pa have been made, so a missing competing phase is likelier than usual.", "A partly filled 5f shell has several states in r²SCAN, and a calculation can end in one that is up to 0.1 eV per atom above the lowest, with another gap and another ranking of the magnetic orders.", "r²SCAN puts the filled 5f levels of protactinium too high and the empty ones too low, so the real gap may be much wider than r²SCAN's.", "The ground state's two gaps alone don't show whether spin–orbit coupling has inverted the bands.", "r²SCAN can choose the wrong magnetic order, or give one to a crystal that really has none."], "caution": "The crystal's structure or ground state is in some doubt; see the notes after the results.", "structure": {"cell": {"a": 4.124, "b": 13.685, "c": 10.712}, "sites": [["Li", "4c", 0, 0.4539, 0.25], ["Tl", "4c", 0, 0.732, 0.25], ["Pa", "4a", 0, 0, 0], ["S", "4c", 0, 0.052, 0.25], ["S", "8f", 0, 0.3744, 0.0509]], "relaxed_in": "r²SCAN", "starting_structure": "a calculated one from the Open Quantum Materials Database"}, "values": {"band_gap_eV": 2.31, "gap_type": "indirect, but nearly direct", "least_direct_gap_eV": 2.33, "band_gap_with_spin_orbit_eV": null}, "ground_state": {"method": "r²SCAN", "program": "dft", "energy_above_hull_meV_per_atom": 15, "band_gap_eV": 0.76, "band_gap_with_spin_orbit_eV": 0.49, "magnetic_order": "antiferromagnetic"}, "notes_on_the_results": {"notes": ["The remaining notes are on the crystal's structure and ground state.", "The ground state's moments on protactinium are the spins alone, without the orbital moments that spin–orbit coupling brings. The real moments on protactinium, and their order, may be quite different, or they may vanish."]}, "run_times": {"this_property": ["HSE06 single point with band energies, 2 runs (24 atoms, 12 k-points, bands at 8 k-points, spin-polarised): 6.0 to 7.1 min each on 32 vCPUs.", "PBEsol+U single point, 2 runs (24 atoms, 4 k-points, spin-polarised): 13 s to 6.3 min each on 4 vCPUs.", "PBEsol+U search for the lowest filling of the orbitals (24 atoms, 4 k-points, spin-polarised, light settings): 2.1 min on 4 vCPUs (AMD EPYC).", "Together these used 7.6 vCPU-hours."]}}